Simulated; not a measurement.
{"formula": "RbI", "space_group": "Fm-3m", "property": "the optical frequencies, with the atoms that move in each", "method": {"name": "lattice dynamics at Γ, starting from the crystal as relaxed in PBE0", "program": "our DFT code", "run_in": "PBE0", "as_run": ["Our DFT code calculated the vibrations at Γ by perturbation theory in PBE0, for the relaxed crystal."], "in_general": "The harmonic frequencies at the zone centre of the primitive cell are calculated in the ground state's own method and magnetic order, for a metal or an insulator. They leave out the longitudinal shift, anharmonicity and the rest of the zone, so they can't show that a crystal is stable. Against 15 or more crystals' measurements, r²SCAN's and HSE06's highest frequency was typically 2 or 3% off, more if soft. Our DFT code gives the force constants, or VASP the forces on displaced atoms, from which our own scripts take them. The scripts impose the crystal's symmetry and the acoustic sum rule, and find the modes."}, "notes": ["Our DFT code calculated the vibrations at Γ by perturbation theory in PBE0, for the relaxed crystal."], "values": {"lowest_optical_vibration_at_Γ_in_cm⁻¹": 68, "highest_vibration_at_Γ_without_the_longitudinal_shift_in_cm⁻¹": 68}, "structure": {"cell": {"a": 7.445}, "sites": [["Rb", "4a", 0, 0, 0], ["I", "4b", 0.5, 0.5, 0.5]], "relaxed_in": "PBE0", "starting_structure": "a measured one from the Crystallography Open Database"}, "notes_on_the_results": {"notes": ["Optical vibrations at Γ in cm⁻¹: 68 (×3). Its kinetic energy is 60% Rb and 40% I. In a polar crystal these are the transverse frequencies.", "Each element's frequency in cm⁻¹, if one of its atoms moved in every primitive cell, all in step, with the other atoms held, as a root mean square over sites and directions: Rb 52 and I 43. The root mean square of all the frequencies at Γ, with the three acoustic ones as zero, is 48 cm⁻¹."]}, "run_times": {"this_calculation": ["Our DFT code, PBE0 DFPT Γ-point phonons with their ground state (2 atoms, 5×5×5 k-mesh): 93 s on 16 vCPUs (Intel Xeon)."]}}